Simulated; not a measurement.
{"formula": "SrLaAg4", "space_group": "Immm", "property": "orbital make-up of the electronic states", "method": {"name": "r²SCAN, with Löwdin's projections of the states", "program": "our DFT code", "known_error": "In our tests on 61 crystals, our DFT code and VASP agreed within 0.05 eV on a centre and 1 point on a share nine times in ten, but another choice of orbitals often changes a share by 10 to 60% of itself, and typically moves a centre by 0.1 eV, or by 0.3 for an early metal's d and 0.7 for a metal's p."}, "notes": ["Our DFT code projects the states on free atoms' orbitals, made orthogonal by Löwdin's method, and our own script averages over energy, so counts and shares are approximate.", "A shell's centre is the mean energy of the middle 80% of its filled states, over all its element's atoms, and its marks are the means around their 10% and 90% points. Its count includes its share of the bonds, so a formally empty shell has one too.", "Energies are from the Fermi level, and states are counted down to −12 eV, or −17 for La 5d. A shell may have gaps between its marks, so its centre is a mean and needn't be a level. Weight in a distant band can pull a mark far out, and the centre too.", "Densities of states are of both spins, and are converged to about 5%, except beside narrow peaks and in dips. Those at the Fermi level are averaged over about 0.1 eV, so beside a steep edge they take in its tail.", "The rest of the states lies in shells that aren't named, such as most elements' outer s, or in no orbital, as between the atoms. Most metals' empty p shells aren't projected on, so their neighbours' counts and shares take in part of that weight.", "The empty d shell of Sr is projected on for the shares, and not for the counts.", "The d shells of Sr and La are wide enough to take in part of the neighbours' states, so their weight in the filled states and at the Fermi level can be too high.", "The f shell of La is empty in the free atom, so its count is mixed in from other states, and its weight in the filled states and at the Fermi level depends much on the projection."], "values": {"filled_shells": {"La 5d": {"electrons_per_atom": 2.3, "centre_eV": -2.02, "lower_mark_eV": -5.4, "upper_mark_eV": -0.2}, "La 4f": {"electrons_per_atom": 0.1, "centre_eV": -1.92, "lower_mark_eV": -5.5, "upper_mark_eV": -0.1}, "Ag 4d": {"electrons_per_atom": 9.8, "centre_eV": -5.05, "lower_mark_eV": -5.9, "upper_mark_eV": -4.2}}, "states_at_the_fermi_level_per_eV_per_atom": 0.77, "mean_states_per_eV_per_atom_in_ranges_from_the_fermi_level": {"−1.5 to 0 eV": 0.36, "−0.3 to 0 eV": 0.55, "0 to 0.3 eV": 0.7, "0 to 1.5 eV": 0.98}, "shares_at_the_fermi_level_percent": {"La 5d": 40, "Sr 4d": 16, "La 4f": 4, "Ag 4d": 3, "the rest": 36}, "states_at_the_fermi_level_per_eV_per_atom_of_its_element": {"Sr 4d": 0.74, "La 5d": 1.86, "La 4f": 0.18, "Ag 4d": 0.039}}, "structure": {"cell": {"a": 4.756, "b": 7.841, "c": 8.27}, "sites": [["Sr", "2a", 0, 0, 0], ["La", "2d", 0.5, 0, 0.5], ["Ag", "8l", 0, 0.2372, 0.3332]], "relaxed_in": "r²SCAN", "starting_structure": "a calculated one from the Alexandria database"}, "ground_state": {"method": "r²SCAN", "program": "our DFT code", "energy_above_hull_meV_per_atom": 22, "magnetic_order": "none"}, "notes_on_the_results": {"notes": ["Within 1.5 eV of the Fermi level the density of states, per eV and atom and averaged over about 0.1 eV, is highest (3.60) at the upper end of that range. Within 1.5 eV of the Fermi level it is lowest (0.27) at −0.55 eV."]}, "run_times": {"this_property": ["Our DFT code, r²SCAN single point with density of states, 2 runs (6 atoms, 9×9×9 k-mesh, 16×16×16 k-mesh for the density of states): 37 to 40 s each on 16 vCPUs (AMD EPYC).", "Of these, the runs added for the analysis of the shells (methods run: r²SCAN) used 11 vCPU-minutes.", "Of these, the runs added for the analysis of the Fermi level (methods run: r²SCAN) used 9.9 vCPU-minutes.", "A calculation may also rest on runs that weren't added for it."]}}